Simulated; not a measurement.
{"formula": "Y2GeRuO8", "space_group": "C2", "property": "electronic permittivity and Born charges", "method": {"name": "HSE06 perturbation theory, with the ions held, on the structure from r²SCAN, in its magnetic order", "program": "dft", "known_error": "In our tests of HSE06 on 15 magnetic insulators, beside four in which it gave no value or didn't finish, the electronic permittivity was typically 6% from the measured one, and no crystal's mean error was much over 10%, except in two compounds of Eu, whose values were 20 and 51% too high, but no tested crystal had a moment on a 4d or 5d metal."}, "notes": ["The indices and the reflectance, at normal incidence, hold well below the gap and above the vibrations, and the polarisability is by Clausius and Mossotti's relation. A single permittivity is a mean over directions, and the single index and the reflectance follow from the mean electronic permittivity. The principal indices are listed lowest first, and the birefringence is their spread.", "Tensors have x along a and y in the plane of a and b, and a Born tensor is that of the atom at its site's listed position, with a row for each direction of the field. An element's sites are numbered in the structure's order.", "The structure's stability wasn't tested in HSE06.", "The remaining notes are on the crystal's structure and ground state.", "r²SCAN can choose the wrong magnetic order, or give one to a crystal that really has none."], "caution": "Some of these results are doubtful; see the notes after them.", "structure": {"cell": {"a": 6.92, "b": 11.075, "c": 4.92, "beta": 131.24}, "sites": [["Y", "2a", 0, 0, 0], ["Y", "2b", 0, 0.2653, 0.5], ["Ge", "2a", 0, 0.5118, 0], ["Ru", "2b", 0, 0.724, 0.5], ["O", "4c", 0.1434, 0.8337, 0.4064], ["O", "4c", 0.1571, 0.4247, 0.9], ["O", "4c", 0.2183, 0.5976, 0.4112], ["O", "4c", 0.2259, 0.1712, 0.0533]], "relaxed_in": "r²SCAN", "starting_structure": "a guess, made by putting other elements into another crystal's structure, and relaxing or resizing it with learned potentials"}, "values": {"electronic_permittivity": 4.8, "refractive_index": 2.19, "principal_refractive_indices": [2.099, 2.216, 2.252], "birefringence": 0.153, "reflectance_below_the_gap": 0.139, "electronic_polarisability_Å3_per_formula_unit": 18.9, "electronic_permittivity_tensor": [[5.06, 0, -0.05], [0, 4.41, 0], [-0.05, 0, 4.93]], "born_charges_e": [{"site": "Y1", "mean": 4.38, "tensor": [[4.44, 0, -0.23], [0, 4.79, 0], [1.08, 0, 3.91]]}, {"site": "Y2", "mean": 4.34, "tensor": [[4.91, 0, 0.4], [0, 3.2, 0], [-0.19, 0, 4.92]]}, {"site": "Ge", "mean": 3.68, "tensor": [[3.35, 0, -0.41], [0, 4.1, 0], [-0.91, 0, 3.58]]}, {"site": "Ru", "mean": 5.45, "tensor": [[6.64, 0, -0.18], [0, 4.21, 0], [-0.74, 0, 5.49]]}, {"site": "O1", "mean": -2.28, "tensor": [[-3.46, -1.42, 0.59], [-1.15, -2.16, 0.54], [0.59, 0.63, -1.23]]}, {"site": "O2", "mean": -2.22, "tensor": [[-2.66, 0.23, 0.13], [0.34, -2.33, -0.45], [0.11, -0.23, -1.68]]}, {"site": "O3", "mean": -2.2, "tensor": [[-2.03, 0.37, 0.07], [0.32, -2.22, -0.36], [0.27, -0.35, -2.34]]}, {"site": "O4", "mean": -2.22, "tensor": [[-1.53, -0.35, -0.58], [-0.32, -1.43, -0.52], [-0.59, -0.44, -3.7]]}]}, "ground_state": {"method": "r²SCAN", "program": "dft", "energy_above_hull_meV_per_atom": 18, "magnetic_order": "antiferromagnetic"}, "notes_on_the_results": {"notes": ["Where the gap without exact exchange is narrow or closed, as it is here, HSE06's electronic permittivity can be far off.", "The remaining notes are on the crystal's structure and ground state.", "In a separate calculation of its elastic constants at 0 K, a strain lowered the structure's energy, so it came out mechanically unstable. These values are for it undistorted.", "Without a U, the gap in r²SCAN of a compound with moments on an open d shell can be several times too narrow.", "The ground state leaves out spin–orbit coupling, which is strong on Ru, and can change or remove the moments, and with them the order and any gap."]}, "run_times": {"this_property": ["HSE06 single point (24 atoms, 32 k-points, spin-polarised): 1.8 min on 16 vCPUs (Intel Xeon).", "HSE06 DFPT permittivity and Born charges with their ground state (24 atoms, 32 k-points, further k-points of its own for the field's response, spin-polarised): 6.9 min on 32 vCPUs (AMD EPYC).", "Together these used 4.2 vCPU-hours."]}}